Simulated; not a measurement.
{"material": "amorphous Zn₅₈In₄₂ oxide", "family": "amorphous oxide semiconductors", "design": {"base": "Zn", "second": "In", "second_percent": 42, "third": null, "third_percent": 0, "fourth": null, "fourth_percent": 0}, "nominal_atomic_percent": {"In": 19.0, "O": 54.75, "Zn": 26.24}, "method": "One cell of this glass, which learned potentials quenched from the melt and DFT then relaxed. One cell's values scatter about the glass's. Springs kept the hot anions from pairing. So fast a quench leaves more disorder than a real glass has, and the composition may really crystallise or unmix. VASP then calculated the cells in r²SCAN+rVV10 at one k-point, without spin. A cell counts as relaxed if no force is over 0.15 eV/Å. A learned potential proposes how the ions follow a strain or a field, and directions in which it slides are pinned. That can leave one cell's modulus a fifth too high. The moduli are Voigt's averages, an upper bound. Neighbours are counted within 1.32 times the cation's usual distance to its three nearest anions, and their means are over the cations. The mean bond length averages each kind of bond's median. The formation energy is from the elements' crystals and molecules, whose runs had their own cutoff and k-meshes, with no correction. The electrons' responses are plain r²SCAN's. The spectrum is of independent electrons on a finer mesh, with the empty bands raised by HSE06's shift. Tauc's line is fitted where α is 30,000 to 200,000 per cm, and no gap is given where it ends well below the cells' lowest transitions. The index is at 633 nm, from ε∞ in a finite field, with that spectrum's dispersion.", "check_against_measurements": {"summary": "Against measurements on dense films and bulk glasses of oxides and oxynitrides, this method's mean error, and its root-mean-square error in a change, were: density 1% low and 5% (45 cases); Young's modulus 18% low and 21% (29 cases); index 1% high and 3% (34 cases); dielectric constant κ 3% low and 37% (76 cases); Tauc gap 13% low and 23% (31 cases, and 1 with no value). Over amorphous materials of all sorts, they were 1% high and 2% for 50 bond lengths, and 1% high and 13% for 53 coordination numbers. No formation energy or thermal conductivity was compared.", "properties": {"density": {"bar": "met", "least_change_taken_as_resolved": "12%"}, "Young's modulus": {"bar": "missed, with an error in a change of 21% (23% among films), against a bar of 11% and 64% for predicting no change", "least_change_taken_as_resolved": "26%"}, "refractive index": {"bar": "missed, with an error in a change of 4.1% among films, against a bar of 3.5% and 19% for predicting no change", "least_change_taken_as_resolved": "7%"}, "dielectric constant κ": {"bar": "missed, with an error in a change of 37% (45% among films), against a bar of 15% and 90% for predicting no change", "least_change_taken_as_resolved": "57%"}, "mean bond length": {"bar": "missed, with an error in a change of 2.7% among films, against a bar of 2% and 22% for predicting no change", "least_change_taken_as_resolved": "4%"}, "mean coordination number": {"bar": "missed, with an error in a change of 13% (15% among films), against a bar of 10% and 69% for predicting no change", "least_change_taken_as_resolved": "17%"}}}, "atoms_in_the_cell": {"In": 18, "O": 53, "Zn": 26}, "density_g_per_cm3": 6.119, "youngs_modulus_gpa": 97.915, "mean_coordination": 4.705, "mean_bond_length_angstrom": 2.066, "formation_energy_ev_per_atom": -1.629, "bulk_modulus_gpa": 109.743, "shear_modulus_gpa": 36.23, "failures": [], "structure_from_the_learned_potential": {"cubic_cell_side_angstrom": 10.807, "positions_angstrom": {"In": [[6.471, 6.008, 0.884], [8.49, 6.695, 9.242], [2.627, 2.29, 4.321], [0.68, 4.488, 10.348], [2.134, 10.549, 1.415], [8.06, 1.376, 7.234], [10.539, 1.647, 2.096], [3.215, 6.614, 0.212], [0.127, 1.357, 9.617], [1.55, 4.858, 5.762], [0.424, 4.714, 2.776], [1.264, 7.624, 3.387], [7.54, 8.971, 6.407], [0.124, 7.972, 0.298], [6.659, 8.036, 3.466], [4.882, 10.766, 6.754], [3.297, 3.322, 1.217], [3.918, 7.757, 5.729]], "O": [[4.737, 6.947, 3.947], [1.927, 1.764, 2.241], [9.126, 1.983, 3.601], [6.573, 10.691, 0.212], [2.209, 8.157, 1.369], [3.503, 0.646, 5.173], [6.077, 1.203, 3.329], [6.749, 4.335, 4.81], [4.057, 10.337, 2.12], [5.28, 6.756, 7.025], [10.124, 3.325, 9.197], [2.054, 5.727, 3.873], [3.079, 3.454, 6.109], [7.876, 5.28, 7.729], [9.047, 7.998, 7.579], [1.764, 2.671, 10.231], [3.166, 9.44, 7.025], [1.945, 4.932, 1.216], [9.191, 2.849, 6.258], [0.485, 0.186, 4.838], [8.193, 9.689, 2.837], [0.887, 8.472, 9.079], [1.924, 0.004, 10.125], [10.715, 6.791, 2.013], [10.349, 8.042, 4.508], [4.444, 1.151, 8.417], [9.408, 1.192, 0.353], [4.112, 3.388, 3.272], [5.513, 7.98, 1.62], [7.717, 7.27, 5.231], [4.049, 8.293, 9.846], [5.611, 9.319, 5.052], [10.796, 5.587, 6.978], [4.863, 4.148, 8.522], [6.654, 7.316, 9.983], [0.163, 10.211, 2.002], [4.572, 1.992, 0.29], [9.889, 0.411, 8.12], [0.81, 3.258, 4.447], [2.324, 5.707, 9.379], [6.001, 1.762, 6.258], [10.287, 3.615, 1.272], [7.411, 2.275, 9.023], [10.4, 6.242, 9.908], [9.818, 5.242, 4.301], [2.536, 6.486, 6.74], [7.642, 4.716, 10.536], [9.199, 8.873, 10.435], [2.702, 8.808, 4.249], [8.282, 10.754, 5.693], [4.535, 5.292, 1.193], [7.593, 6.461, 2.484], [6.267, 9.648, 7.903]], "Zn": [[9.213, 6.792, 3.285], [9.525, 4.207, 7.584], [7.8, 0.538, 3.883], [8.56, 3.791, 4.518], [3.165, 1.536, 9.698], [9.958, 9.389, 8.614], [10.045, 9.84, 3.804], [8.715, 3.084, 10.653], [3.921, 8.375, 2.621], [9.659, 6.837, 5.95], [1.993, 10.172, 5.584], [4.069, 5.307, 3.334], [1.04, 6.741, 8.219], [8.468, 10.227, 0.83], [5.782, 2.771, 4.458], [10.399, 1.781, 5.236], [6.72, 5.724, 6.116], [6.692, 4.158, 8.9], [5.983, 1.185, 9.661], [5.73, 8.993, 0.026], [3.767, 5.527, 7.928], [4.742, 10.673, 3.917], [5.491, 7.922, 8.517], [4.568, 2.822, 7.192], [2.615, 9.327, 8.937], [5.495, 0.855, 1.537]]}}, "structure_relaxed_by_dft": {"cubic_cell_side_angstrom": 10.779, "positions_angstrom": {"In": [[6.459, 5.985, 0.884], [8.484, 6.706, 9.235], [2.604, 2.276, 4.311], [0.687, 4.486, 10.316], [2.129, 10.493, 1.417], [8.039, 1.358, 7.215], [10.516, 1.632, 2.106], [3.217, 6.593, 0.198], [0.142, 1.357, 9.597], [1.526, 4.856, 5.737], [0.407, 4.73, 2.758], [1.254, 7.628, 3.383], [7.521, 8.941, 6.388], [0.116, 7.986, 0.331], [6.63, 8.01, 3.45], [4.862, 10.73, 6.739], [3.28, 3.311, 1.207], [3.896, 7.743, 5.699]], "O": [[4.726, 6.928, 3.931], [1.913, 1.723, 2.238], [9.084, 1.971, 3.586], [6.57, 10.666, 0.188], [2.219, 8.118, 1.365], [3.493, 0.646, 5.163], [6.045, 1.204, 3.313], [6.723, 4.314, 4.795], [4.059, 10.3, 2.088], [5.263, 6.737, 6.973], [10.115, 3.306, 9.18], [2.051, 5.729, 3.862], [3.046, 3.443, 6.108], [7.869, 5.298, 7.706], [9.03, 7.982, 7.555], [1.789, 2.679, 10.233], [3.144, 9.415, 7.003], [1.938, 4.938, 1.219], [9.151, 2.841, 6.243], [0.491, 0.211, 4.783], [8.154, 9.647, 2.839], [0.882, 8.461, 9.087], [1.902, 0.012, 10.105], [10.663, 6.792, 2.034], [10.355, 8.043, 4.559], [4.431, 1.15, 8.383], [9.404, 1.166, 0.365], [4.078, 3.373, 3.263], [5.518, 7.951, 1.602], [7.706, 7.253, 5.198], [4.043, 8.272, 9.819], [5.594, 9.295, 5.042], [0.001, 5.56, 6.995], [4.863, 4.152, 8.49], [6.625, 7.284, 9.947], [0.164, 10.073, 1.982], [4.574, 1.992, 0.283], [9.872, 0.424, 8.095], [0.796, 3.254, 4.409], [2.326, 5.69, 9.341], [5.999, 1.739, 6.237], [10.263, 3.597, 1.273], [7.409, 2.278, 8.988], [10.382, 6.237, 9.921], [9.807, 5.24, 4.326], [2.512, 6.491, 6.703], [7.63, 4.695, 10.52], [9.139, 8.812, 10.394], [2.702, 8.81, 4.222], [8.297, 10.71, 5.668], [4.522, 5.265, 1.189], [7.579, 6.429, 2.489], [6.253, 9.619, 7.886]], "Zn": [[9.175, 6.807, 3.334], [9.5, 4.188, 7.578], [7.75, 0.537, 3.879], [8.543, 3.784, 4.505], [3.163, 1.517, 9.675], [9.937, 9.375, 8.586], [9.981, 9.811, 3.822], [8.699, 3.071, 10.647], [3.914, 8.337, 2.594], [9.636, 6.805, 5.965], [1.972, 10.146, 5.562], [4.043, 5.298, 3.303], [1.039, 6.742, 8.207], [8.442, 10.188, 0.818], [5.735, 2.767, 4.438], [10.362, 1.786, 5.224], [6.706, 5.703, 6.092], [6.695, 4.161, 8.867], [5.971, 1.208, 9.629], [5.724, 8.975, 0.011], [3.746, 5.512, 7.877], [4.708, 10.638, 3.891], [5.466, 7.874, 8.48], [4.57, 2.826, 7.159], [2.61, 9.309, 8.912], [5.499, 0.848, 1.518]]}}, "run_times": ["melt and quench on the learned potential PET-MAD-S 1.6 (with VASP's single points, to correct its pressure), 6 runs (97 to 104 atoms): 3,026 to 4,741 s each on 16 vCPUs (AMD EPYC).", "r²SCAN+rVV10 relaxation in VASP, 6 runs (97 to 104 atoms): 746 to 2,180 s each on 16 vCPUs (AMD EPYC, Intel Xeon).", "r²SCAN response to a field in VASP, 4 runs (97 to 104 atoms): 2,205 to 3,987 s each on 16 vCPUs (AMD EPYC, Intel Xeon).", "r²SCAN+rVV10 force constants in VASP, 4 runs (97 to 104 atoms): 1,562 to 2,227 s each on 16 vCPUs (AMD EPYC, Intel Xeon).", "r²SCAN+rVV10 elastic constants in VASP, 6 runs (97 to 104 atoms): 2,144 to 5,526 s each on 16 vCPUs (AMD EPYC, Intel Xeon).", "HSE06 levels in VASP, 4 runs (97 to 104 atoms): 384 to 464 s each on 16 vCPUs (AMD EPYC).", "r²SCAN optical spectrum in VASP, 4 runs (97 to 104 atoms): 1,609 to 2,243 s each on 16 vCPUs (AMD EPYC, Intel Xeon)."]}